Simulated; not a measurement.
{"formula": "RbC8", "space_group": "Fddd", "property": "sound speeds, the Debye temperature, and rough estimates of the thermal conductivity", "method": {"name": "Christoffel's equation for sound, starting from the crystal as relaxed in LAK", "program": "VASP 6.6.1", "run_in": "LAK", "by_quantity": ["Debye temperature, longitudinal speed of sound, transverse speed of sound: LAK, from the elastic constants"], "in_general": "The elastic constants, from strained cells in the ground state's own method, give the speeds and the Debye temperature. Cahill's model gives the conductivity of a glass, and Slack's formula a rough one for the crystal, with no scattering calculated and the anharmonicity guessed from Poisson's ratio. In our test on 51 measured crystals, with r²SCAN's elastic constants, Slack's was typically off by a factor of 2.6, either way. The ground state's own program gives the stresses. Our own scripts fit the elastic constants to them, and apply the published formulas."}, "values": {"longitudinal_sound_speed_of_a_polycrystal_in_km/s": 9.05, "shear_sound_speed_of_a_polycrystal_in_km/s": 5.49, "Debye_mean_of_the_sound_speeds_in_km/s": 2.85, "highest_sound_speed_in_any_direction_in_km/s": 16.0, "lowest_sound_speed_in_any_direction_in_km/s": 1.41, "acoustic_impedance_of_a_polycrystal_in_MRayl": 22.4, "Debye_temperature_from_the_elastic_constants_in_K": 356, "least_lattice_thermal_conductivity_at_300_K_by_Cahill's_model_in_W/(m_K)": 1.41, "lattice_thermal_conductivity_at_300_K_by_Slack's_formula_in_W/(m_K)": null}, "structure": {"origin_choice": 2, "cell": {"a": 4.958, "b": 8.588, "c": 22.927}, "sites": [["Rb", "8a", 0.125, 0.125, 0.125], ["C", "32h", 0.1251, 0.2917, 0], ["C", "32h", 0.125, 0.2917, 0.5011]], "relaxed_in": "LAK", "starting_structure": "a calculated one from the Alexandria database"}, "notes_on_the_results": {"notes": ["Sound, from the elastic constants by VASP's LAK: in a polycrystal 9.05 km/s lengthwise and 5.49 in shear, from a bulk modulus of 103 GPa, a shear modulus of 74.5 GPa and a density of 2.47 g/cm³. Its acoustic impedance is 22.4 MRayl.", "The three waves' speeds in km/s are 16.00, 10.56 and 1.41 along a; 15.99, 10.56 and 1.41 along b; 4.19, 1.41 and 1.41 along c. Over all directions they range from 1.41 to 16.00.", "Debye temperature: 356 K, from a mean speed of 2.85 km/s, which is over the single crystal's directions and weights the slowest waves most.", "Cahill's model gives 1.41 W/(m K) at 300 K for the conductivity that its lattice would have as a glass, which is roughly the least that it could have.", "In LAK it is a metal, whose electrons carry and scatter heat, so Slack's estimate is left out."]}, "run_times": {"this_calculation": ["The learned potential PET-OMat, finite-difference Hessian to precondition DFT's relaxation, 6 runs (18 atoms): 10 to 12 s each on 4 vCPUs (AMD EPYC), summing to 65 s.", "VASP, LAK relaxation in a fixed cell for the elastic constants, 6 runs (18 atoms, 12×12×12 k-mesh): from 30 min (3 steps) to 95 min (8 steps) on 32 vCPUs, summing to 6.4 h.", "Together these used 204 vCPU-hours."]}}